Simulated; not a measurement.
{"formula": "CaAuF5", "space_group": "P-1", "property": "spin–orbit splittings at the band edges", "method": {"name": "r²SCAN with spin–orbit coupling", "program": "dft", "known_error": "In our tests on 11 semiconductors with no atom heavier than tellurium, r²SCAN's split-off energies were typically 5% under the measured ones (in Carrier and Wei, arXiv:cond-mat/0403409), while its gaps are usually too narrow, and its spin splittings have had only one test against measurement (Sakano et al., arXiv:1205.3005)."}, "notes": ["The bands, and so the gap, were made self-consistent with spin–orbit coupling, with no atom moved.", "The crystal has an inversion, which with time reversal keeps every level twofold, so no band's spins are split.", "Coordinates of k are in the reciprocal axes of the conventional cell.", "The remaining notes are on the crystal's structure and ground state.", "In our tests on compounds of Rh, Ir, Pd, Pt or Au with oxygen or a halogen, the gap in r²SCAN was typically 30 to 50% narrower than HSE06's, which may itself be too wide.", "With spin–orbit coupling a gap in r²SCAN is usually too narrow, so it needn't be nearer the real one than the gap without."], "structure": {"cell": {"a": 4.29, "b": 5.083, "c": 5.957, "alpha": 93.4, "beta": 101.71, "gamma": 109.5}, "sites": [["Ca", "1a", 0, 0, 0], ["Au", "1g", 0, 0.5, 0.5], ["F", "1d", 0.5, 0, 0], ["F", "2i", 0.1045, 0.3839, 0.7992], ["F", "2i", 0.2023, 0.2574, 0.3706]], "relaxed_in": "r²SCAN", "starting_structure": "a calculated one, made by putting other elements into a structure from the Materials Project or the Crystallography Open Database and relaxing it with the learned potential PET-OMat"}, "values": {"r²SCAN_gap_without_the_coupling_eV": 2.97, "r²SCAN_gap_with_the_coupling_eV": 2.86, "valence_top_at": "zone-boundary point k = (0, 0, 0.5)", "conduction_bottom_at": "Γ", "valence_spin_splitting_meV": 0, "valence_spin_splitting_coefficient_α_eV_Å": 0, "conduction_spin_splitting_meV": 0, "conduction_spin_splitting_coefficient_α_eV_Å": 0}, "ground_state": {"method": "r²SCAN", "program": "dft", "energy_above_hull_meV_per_atom": 68, "magnetic_order": "none"}, "notes_on_the_results": {"notes": ["Without the coupling, neither edge is a threefold level that lies clear of the other bands, so no split-off energy is given."]}, "run_times": {"this_property": ["r²SCAN+SOC single point with band energies (7 atoms, 80 k-points, with a search for the band edges over many further k-points): 10 s on 16 vCPUs (AMD EPYC)."]}}